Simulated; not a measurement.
{"property": "core-level binding energies and their shifts (XPS)", "surface": "β-Si₃N₄(0001) with 6.0 NH₂ and 6.0 NH per nm²", "species": "ZnMe2 (dimethylzinc), adsorbed whole. Its Zn is bonded to 1 N of the surface.", "structure_from": "r²SCAN+rVV10 in our DFT code relaxed it, after a search with a learned potential. It's the lowest structure found in which the adsorbate stays whole, and its reactions, which may lead lower, weren't searched for. In that functional it lies at -0.62 eV from the clean slab and the free adsorbate.", "series": ["Core levels after adsorption of ZnMe2 on the metals, nitrides and oxides that meet in selective deposition, changing the surface"], "slab": "The slab was cut from the bulk crystal, with five atomic planes. Its lowest layers are held at the bulk's places, and their cut bonds are capped with H. Its top was annealed with the learned potential PET-MAD-S 1.6, and r²SCAN+rVV10 then chose among several forms. Here its cell has 45 Si, 69 N, 51 H, Zn and 2 C in all, on 1.50 nm², which makes 0.67 of the added species per nm². The crystal's own narrow channels run straight through the slab, to its held back.", "definition": "A binding energy is the energy that takes one electron out of that atom's core shell, with the other electrons relaxed and the nuclei held, as in the main line of an X-ray photoelectron spectrum (XPS). It counts from the clean face's vacuum level, with the substrate's own lines held where they are on the clean face, as spectra are aligned in practice. A measured spectrum counts from the sample's Fermi level, and so lies several eV lower, so it's the distances between the lines here, the substrate's included, that compare with one. A shift is this line less the other, so that a positive one is a higher binding energy. Its initial-state part is the change in the depth of the shell's Kohn–Sham level without a hole, and its final-state part is the rest, which is negative where the hole is better screened. Satellites, multiplets and vibrations are left out.", "method": "Plane-wave PAW DFT in VASP 6.6.1, in r²SCAN, HSE06 and PBEsol, all on that one structure, with a cutoff of 450 eV, real-space projectors, Gaussian smearing of 0.05 eV, the Γ point, and the Coulomb kernel cut off across the vacuum. The PAW files are Si_GW, N_GW, H, Zn and C. Each energy is the difference of two self-consistent total energies, with and without the hole (ΔSCF). The hole is spherical and has no spin, and the rest of the core is frozen. The runs have no spin. The electron leaves the slab. Our own classical correction turns the thin slab, with a hole in every cell, into a thick solid with one hole. It treats the hole as a charge in a layered dielectric (after Komsa and Pasquarello, Phys. Rev. Lett. 110, 095505, 2013), whose permittivity is the slab's own answer to a field in r²SCAN. With a hole the bands' fillings are held, with few or no empty bands, so VASP's warnings of too few bands and of their order are expected. The energy is minimised until a step gains under 3 meV, or for at most 16 steps (twice, if those still gain over 30), in PBEsol from the ground state's orbitals, and then in each other functional from the last one's. That aims at the state which grows out of the ground state, though where the hole pulls an empty level down, electrons can drift into it. Charges are Bader's, from critic2, and count the hole's own. They're only a rough guide to a shift, since a hole makes its atom's basin swell, and the border between two atoms of one element moves easily. So a species' gain of Bader electrons overstates what the hole draws from the slab, most of all where its atom is bonded to the surface. A bond here is a distance within about 0.4 Å of the sum of two covalent radii.", "scale": "The calculation gives only differences, so each functional is made to match one measured line of each element, which no shift depends on: Zn 2p3/2 at 1021.8 eV from the Fermi level in zinc (as given by the X-Ray Data Booklet), with HSE06 made to match r²SCAN on ZnMe2 gas instead; C 1s at 290.84 eV in CH4 gas (as given by Wang and Chong, 2025); N 1s at 405.52 eV in NH3 gas (as given by Jana and Herbert, 2023); Si 2p3/2 at 107.1 eV in SiH4 gas (our estimate from the 107.3 eV that Ozaki et al., 2016 give for Si 2p, which we take for the doublet's centre). ", "known_errors": "Our lab check was on OH, water and small molecules on oxides, half of them on TiO₂. r²SCAN missed 14 measured shifts between two lines of one element in one sample by 0.30 eV on average, or 11% of their mean size (HSE06 by 0.31 eV and PBEsol by 0.29 eV), and by 1.1 at most, and had the right sign in 14 of the 14 of 0.2 eV or more. It missed 4 distances between lines of unlike elements by 0.34 eV on average, or 0.16% (HSE06 by 0.26 eV and PBEsol by 0.53 eV), and by 0.5 at most. That met our own marks. It had no case like this one, with such a species on this sort of substrate, so these values' errors may be larger. The scale of Zn is set in a metallic crystal, and carries over to other materials less well. On such scales r²SCAN's binding energies of gases were off from measurements by -0.1 to +0.1 eV for Sn, -1.2 to -0.3 eV for Ti, -1.1 to -0.3 eV for Cr, +0.3 to +0.4 eV for Fe and +0.2 to +0.9 eV for Co (at most 0.3%), and no other element was tested. A distance between such a line and another element's has that error too, and shifts between like compounds should be surer. On the molecules by which we chose the PAW files, r²SCAN's shifts differed on average from those of all-electron PySCF, whose whole core relaxes, by 0.14 eV for Zn (6%; 3 molecules; 0.29 eV in the final-state part alone), 0.05 eV for C (1%; 10 molecules; 0.03 eV in the final-state part alone), 0.04 eV for N (1%; 8 molecules; 0.02 eV in the final-state part alone) and 0.18 eV for Si (7%; 6 molecules; 0.11 eV in the final-state part alone). In tests on a few insulators and semiconductors, a line moved by 0.03 eV on average and 0.16 at most with the holes twice as far apart, at the same coverage (21 holes, in PBEsol); by 0.03 eV on average and 0.10 at most with a thicker slab (9 holes, in PBEsol); by 0.01 eV on average and 0.08 at most with a finer k-mesh (15 holes, in PBEsol); by 0.03 eV on average and 0.13 at most with a cutoff of 600 eV and exact projectors (9 holes, in r²SCAN). Between our thin slabs of one compound, the distance of the substrate's own lines from each other varies by up to about 0.4 eV (0.7 in SrTiO₃). No shift of a surface species from a free molecule was checked against measurements, and such a one also has the error of the face's vacuum level. The lines are for this coverage, and include the field of the species in the other cells. In three PBEsol tests outside metals, a quarter of the coverage moved a line by 0.14 to 0.37 eV, or 14 to 27% of the species' change to the vacuum level. A line also depends on its structure: bonds 0.02 Å shorter moved one molecule's Hf 4f by 0.22 eV.", "substrate": {"about": "Its own lines are of a hole on one atom near the clean slab's middle, which is only 4 Å under its outermost atoms, moved by their initial-state shifts to the mean of that element's atoms there.", "binding_energy_eV": {"Si 2p3/2": {"r²SCAN": 104.67, "HSE06": 104.68, "PBEsol": 104.55}, "N 1s": {"r²SCAN": 400.42, "HSE06": 400.44, "PBEsol": 400.55}}, "standard_deviation_of_those_atoms'_levels_in_r²SCAN_eV": {"Si": 0.05, "N": 0.1}, "electronic_permittivity_in_the_slab's_middle_in_r²SCAN": 4.0, "change_of_the_vacuum_level_from_the_clean_face's_in_r²SCAN_eV": 0.73}, "lines": [{"line": "Zn 2p3/2", "atom": "Zn1", "which_is": "Zn in ZnMe2, bonded to 2 C, and to N of the surface", "atoms_like_it_with_itself": 1, "bond_lengths_ang": {"C": [1.96, 1.96], "surface N": [2.2]}, "height_over_the_clean_face's_outermost_heavy_atom_ang": 1.9, "binding_energy_eV": {"r²SCAN": 1025.48, "HSE06": 1025.48, "PBEsol": 1025.42}, "shifts": [{"from": "free ZnMe2's Zn bonded to 2 C", "eV": {"r²SCAN": -3.21, "HSE06": -3.21, "PBEsol": -3.23}, "initial-state_part_in_r²SCAN_eV": -1.96, "final-state_part_in_r²SCAN_eV": -1.25}], "in_r²SCAN": {"bader_charge_without_and_with_the_hole_e": [0.85, 1.41], "species'_gain_of_bader_electrons_with_the_hole": 0.14, "correction_for_the_hole's_images_already_included_eV": 2.38}}, {"line": "C 1s", "atom": "C2", "which_is": "C in ZnMe2, bonded to 3 H and Zn", "atoms_like_it_with_itself": 2, "bond_lengths_ang": {"H": [1.09, 1.09, 1.1], "Zn": [1.96]}, "height_over_the_clean_face's_outermost_heavy_atom_ang": 2.4, "binding_energy_eV": {"r²SCAN": 287.2, "HSE06": 287.18, "PBEsol": 287.31}, "shifts": [{"from": "free ZnMe2's C bonded to 3 H and Zn", "eV": {"r²SCAN": -2.36, "HSE06": -2.37, "PBEsol": -2.38}, "initial-state_part_in_r²SCAN_eV": -1.27, "final-state_part_in_r²SCAN_eV": -1.09}], "in_r²SCAN": {"bader_charge_without_and_with_the_hole_e": [-0.29, -1.18], "species'_gain_of_bader_electrons_with_the_hole": 0.1, "range_of_the_like_atoms'_initial-state_shifts_from_this_one_eV": [0.0, 0.11], "correction_for_the_hole's_images_already_included_eV": 2.46}}, {"line": "N 1s", "atom": "N3", "which_is": "surface N bonded to 2 H and Si, and to Zn of the species", "atoms_like_it_with_itself": 1, "bond_lengths_ang": {"H": [1.02, 1.02], "Si": [1.76], "species Zn": [2.2]}, "height_over_the_clean_face's_outermost_heavy_atom_ang": 0.0, "binding_energy_eV": {"r²SCAN": 402.47, "HSE06": 402.49, "PBEsol": 402.45}, "shifts": [{"from": "the substrate's own line", "eV": {"r²SCAN": 2.05, "HSE06": 2.06, "PBEsol": 1.89}, "initial-state_part_in_r²SCAN_eV": 1.32, "final-state_part_in_r²SCAN_eV": 0.73}], "in_r²SCAN": {"bader_charge_without_and_with_the_hole_e": [-1.6, -1.45], "correction_for_the_hole's_images_already_included_eV": 2.13}}], "agreement_of_the_functionals": {"shifts_whose_sign_they_agree_on": 3, "shifts_whose_sign_they_disagree_on": 0, "their_mean_span": "0.07 eV, or 3% of the shifts' mean size"}, "clean_face's_top_atoms'_binding_energies_in_r²SCAN_eV": ["N bonded to 2 H and Si, 0.0 Å deep: 402.16", "N bonded to H and 2 Si, 1.5 Å deep: 400.95", "N bonded to 3 Si, 1.2 Å deep: 400.59", "N bonded to 3 Si, 2.9 Å deep: 400.64"], "structure": {"about": "In Å, with z along the outward normal. The atoms with lines are numbered, and the rest of the species and the slab's nearest atoms follow.", "cell_ang": [[13.158, 0.0, 0.0], [-6.579, 11.395, 0.0], [0.0, 0.0, 22.0]], "atoms": ["Zn1 0.00 0.00 0.00", "C2 0.82 -1.71 0.47", "N3 0.89 0.69 -1.89", "C -1.05 1.58 0.52", "H -1.24 2.28 -0.29", "H -0.48 2.12 1.28", "H -2.02 1.35 0.98", "H 0.77 -2.48 -0.30", "H 1.89 -1.53 0.67", "H 0.40 -2.14 1.38", "H 0.62 1.67 -1.85", "H 1.91 0.69 -1.90", "Si 0.32 -0.09 -3.37", "H -1.32 -2.22 -1.09", "H 2.48 -2.13 -1.75", "H -2.91 0.78 -1.07", "H -1.03 2.79 -2.58", "H -2.12 4.10 -1.59", "H 0.59 -2.28 -2.73", "N -1.37 -0.32 -3.19", "N 1.01 -1.65 -3.41", "N -1.47 -2.74 -1.94", "H 2.54 2.80 -2.76", "N 2.86 2.11 -3.43", "N 3.17 -2.85 -1.93", "N 0.84 0.69 -4.82", "H 3.62 -3.15 -1.08", "N -3.41 0.98 -1.93", "N -1.52 4.85 -1.91", "N -1.41 2.41 -3.44", "H -1.77 -3.69 -1.77", "H -4.09 1.71 -1.79", "H -1.35 5.48 -1.13", "Si 1.85 2.09 -4.81"]}, "run_times": ["the ground state of a slab in VASP, in PBEsol and then r²SCAN and then HSE06, with its answer to a field (168 atoms): 1,929 s on 16 vCPUs (Intel Xeon).", "a core hole of a slab in VASP, in PBEsol and then r²SCAN and then HSE06, 3 runs (168 atoms): 670 to 893 s each on 16 vCPUs (AMD EPYC)."]}